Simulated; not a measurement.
{"material": "Sr on AlGaSb₂(110)", "family": "semiconductors under one contact", "design": {"semiconductor": "AlGaSb2", "face": "(110)", "contact": "Sr"}, "name": "Sr on AlGaSb₂(110)", "semiconductor": "AlGaSb2", "semiconductor_face": "(110)", "contact": "Sr", "contact_structure": "fcc", "contact_space_group": "Fm-3m", "spin": "none, so any magnetic order is left out", "terminating_element": null, "segregated_element": null, "method": "Periodic cells of alternating semiconductor and contact, each with two interfaces and its own orientation of the contact, which takes the strain. The learned potential PET-MAD chose each cell's endings and arrangement. Our DFT code then relaxed all but the semiconductor's middle in r²SCAN (PAW, 480 eV). A barrier joins r²SCAN's Fermi level to the bulk's HSE06 band edges through the electrostatic potential in that middle, with spin–orbit coupling in the valence edge. It and the interface energy are means of the cell's two interfaces. The interface energy is against the bulk semiconductor and the strained contact, whose strain energy is the learned potential's, at the chemical potentials given, which are in the middle of any range that is left free, and against the pure element for any added atoms. That with no reservoir has each cell at the potentials that favour it least, of those that the two crystals allow with the difference between the two mixed elements held as given. A relaxation has settled once its forces are under 0.12 eV/Å and the next step promises under 0.03 eV, or once they are under 0.35 eV/Å and two steps have gained under 0.03 eV.", "check_against_measurements": {"summary": "The calculated electron barriers were compared with 84 published values, for cleanly laid metals and a few silicides on 16 semiconductors, and their difference between two semiconductors under one contact was 0.42 eV off (root mean square), or 0.38 eV without two partly finished cases. Diamond, SiC, GaN and ZnO were then set aside, as their barriers had been 0.6 to 1.2 eV off in separate checks of changing the contact, and on the other eleven it was 0.30 eV off, against 0.58 eV for predicting none, with barriers that were 0.16 eV too low on average, and nearly 0.4 eV on ZnS, ZnTe and CdTe. The difference between two contacts on one III–V crystal was worse than predicting none, and so was that between two nitrides or other such compounds on Si or Ge. On Ge, counting a later comparison, six of the seven contacts that were calculated under 0.35 eV measure 0.49 to 0.60. The ordered alloys, InAs, GaSb, AlSb, AlP, BP, BAs, BeTe, CdSe, the polar faces of CdS, compound contacts on any of these but Si and Ge, hole barriers, interface energies and the effect of changing the face are unchecked.", "properties": {"electron barrier": {"bar": "missed, with an error in a change of 0.42 eV, against a bar of 0.40 and 1.50 for predicting no change, once two partly finished cases are counted", "least_change_taken_as_resolved": "0.45 eV"}}, "failed": {"a barrier's change between two contacts on one III–V crystal": "an error in a change of 0.22 eV, against a bar of 0.40 and 0.17 for predicting no change", "a barrier's change between two nitrides or other such compounds on Si or Ge": "an error in a change of 0.36 eV, against a bar of 0.40 and 0.26 for predicting no change"}}, "notes": ["every interface is clean and at 0 K; the search lets the outer 3 to 4 Å of each crystal mix, which for a reactive metal can take up most or all of the contact, as that may be only 11 Å thick", "the search is short and can miss the lowest arrangement, and the barriers have no image lowering or band bending", "the k-mesh is shifted to leave out the zone's centre, so states at a band's very edge aren't sampled; a negative barrier means that the Fermi level lies in the band, and its size is rough", "VASP supplied the band edges' small steps from the k-mesh to the true extrema, and the spin–orbit shift", "the two mixed elements' chemical potentials differ as the energies of formation of AlSb and GaSb do, or as nearly as the contact allows", "AlGaSb₂ is an ordered crystal, which stands for the alloy with equal parts", "a parent compound's calculated gap is 0.2 to 0.4 eV too narrow, so this crystal's is probably narrower than the real alloy's"], "caution": "Some of these results are doubtful; see the notes after them.", "electron_barrier_eV": 0.34, "hole_barrier_eV": 0.51, "hse06_band_gap_eV": 0.85, "interface_energy_J_per_m2": -2.2, "interface_energy_with_no_reservoir_J_per_m2": -2.04, "values_are": "means over the cells", "cells_without_a_result": 0, "barrier_standard_error_eV": 0.22, "barrier_standard_error_is": "from these cells' scatter", "chemical_potentials_against_the_elements_eV": {"Al": -0.3, "Ga": -0.23, "Sb": -0.23, "Sr": 0.0}, "cells": [{"contact_face": "(110)", "contact_strains_percent": [1.0, 0.9], "area_angstrom2": 80.4, "formula": "Al19Ga21Sb45Sr21", "electron_barrier_eV": 0.56, "hole_barrier_eV": 0.29, "interface_energy_J_per_m2": -2.42, "rough_electron_barriers_at_the_semiconductors_upper_and_lower_faces_from_the_field_in_its_middle_eV": [0.44, 0.67], "k_mesh": [4, 4, 1], "largest_force_eV_per_angstrom": 0.096, "relaxation_settled": true, "thickest_mixed_layer_angstrom": 7.9, "contact_atoms": 21, "contact_atoms_over_3.6_angstrom_from_the_semiconductors": 0, "structure_from_the_learned_potential": {"lattice_angstrom": [[4.358, 6.152, 0.0], [-8.716, 6.152, 0.0], [3.113, 0.697, 43.032]], "species": ["Sb", "Sr", "Sb", "Sb", "Sr", "Sr", "Sr", "Al", "Sr", "Sb", "Sb", "Ga", "Sr", "Sb", "Sb", "Ga", "Sr", "Ga", "Al", "Sb", "Sb", "Al", "Sb", "Al", "Sb", "Ga", "Sb", "Ga", "Ga", "Sb", "Sb", "Al", "Sb", "Al", "Sb", "Al", "Ga", "Sb", "Ga", "Sb", "Ga", "Sb", "Sb", "Al", "Sb", "Al", "Sb", "Al", "Ga", "Sb", "Ga", "Sb", "Ga", "Sb", "Sb", "Al", "Sb", "Al", "Sb", "Al", "Ga", "Sb", "Ga", "Sb", "Ga", "Sb", "Sb", "Al", "Sb", "Al", "Sb", "Al", "Ga", "Sb", "Ga", "Ga", "Sb", "Sb", "Al", "Sb", "Sb", "Al", "Al", "Sr", "Sr", "Sb", "Sr", "Ga", "Sr", "Ga", "Sb", "Sb", "Ga", "Sb", "Sr", "Sr", "Sr", "Sr", "Sb", "Sb", "Sr", "Sr", "Sr", "Sr", "Sr", "Sr"], "cartesian_positions_angstrom": [[1.249, 2.615, -18.514], [-0.274, 5.8, -17.469], [-3.025, 7.557, -17.374], [-3.438, 3.411, -17.301], [-6.078, 5.747, -17.26], [-5.385, 9.28, -15.954], [-1.077, 2.073, -15.362], [-3.182, 5.57, -15.368], [-1.034, 8.885, -14.621], [-3.627, 11.596, -14.579], [-0.467, 5.179, -14.358], [-5.432, 6.602, -14.002], [2.414, 4.736, -12.522], [1.723, 8.006, -12.356], [-2.489, 7.962, -11.906], [-0.404, 6.343, -11.879], [0.643, 1.13, -11.768], [-4.901, 6.944, -11.534], [-2.29, 3.153, -10.033], [0.106, 4.441, -9.951], [-4.41, 4.816, -9.856], [-6.056, 8.923, -9.81], [-4.303, 10.896, -9.791], [-2.145, 9.342, -9.701], [-2.241, 1.626, -7.741], [0.039, 6.083, -7.706], [-2.143, 7.674, -7.615], [-4.332, 6.154, -7.596], [4.267, 6.204, -7.593], [-6.545, 7.649, -7.554], [-4.358, 4.62, -5.448], [-2.179, 9.228, -5.448], [-4.358, 10.772, -5.448], [2.179, 3.076, -5.448], [0.0, 4.62, -5.448], [-2.179, 3.076, -5.448], [-4.358, 6.152, -3.269], [-2.179, 7.684, -3.269], [4.358, 6.152, -3.269], [-6.537, 7.684, -3.269], [0.0, 6.152, -3.269], [2.179, 7.684, -3.269], [-4.358, 4.62, -1.09], [-2.179, 9.228, -1.09], [-4.358, 10.772, -1.09], [2.179, 3.076, -1.09], [0.0, 4.62, -1.09], [-2.179, 3.076, -1.09], [-4.358, 6.152, 1.09], [-2.179, 7.684, 1.09], [4.358, 6.152, 1.09], [-6.537, 7.684, 1.09], [0.0, 6.152, 1.09], [2.179, 7.684, 1.09], [-4.358, 4.62, 3.269], [-2.179, 9.228, 3.269], [-4.358, 10.772, 3.269], [2.179, 3.076, 3.269], [0.0, 4.62, 3.269], [-2.179, 3.076, 3.269], [-4.358, 6.152, 5.448], [-2.179, 7.684, 5.448], [4.358, 6.152, 5.448], [-6.537, 7.684, 5.448], [0.0, 6.152, 5.448], [2.179, 7.684, 5.448], [-0.016, 4.62, 7.585], [-2.224, 3.14, 7.585], [-4.334, 10.737, 7.63], [-6.546, 9.25, 7.576], [-4.417, 4.643, 7.642], [-2.166, 9.149, 7.713], [4.309, 6.188, 9.75], [-2.165, 1.604, 9.74], [0.305, 5.899, 9.889], [-4.357, 6.17, 9.836], [-6.636, 7.816, 9.812], [-2.097, 7.604, 9.995], [1.44, 3.991, 11.358], [-4.698, 10.979, 12.006], [-4.402, 4.547, 12.001], [-2.744, 2.177, 12.295], [-2.492, 9.379, 12.172], [-1.35, 6.048, 12.914], [-6.163, 7.184, 13.049], [-0.173, 2.988, 13.351], [3.176, 6.256, 14.904], [-3.298, 8.79, 14.599], [-4.224, 3.235, 14.987], [0.488, 3.822, 15.82], [-6.691, 5.457, 15.814], [-1.866, 6.892, 16.072], [-5.362, 8.353, 16.115], [-1.914, 2.55, 17.501], [-4.027, 5.428, 17.984], [-3.053, 9.429, 18.05], [-7.494, 7.724, 18.334], [0.419, 6.013, 18.24], [-7.447, 10.036, 20.704], [-6.313, 5.348, 20.423], [-4.848, 11.528, 21.85], [-1.92, 3.022, 20.866], [-4.105, 7.429, 21.675], [-0.062, 6.098, 22.949], [-1.272, 9.991, 23.25], [-7.328, 8.566, 23.568]]}, "structure_relaxed_in_r2scan": {"lattice_angstrom": [[4.358, 6.152, 0.0], [-8.716, 6.152, 0.0], [3.048, 0.732, 43.121]], "species": ["Sb", "Sr", "Sb", "Sb", "Sr", "Sr", "Sr", "Al", "Sr", "Sb", "Sb", "Ga", "Sr", "Sb", "Sb", "Ga", "Sr", "Ga", "Al", "Sb", "Sb", "Al", "Sb", "Al", "Sb", "Ga", "Sb", "Ga", "Ga", "Sb", "Sb", "Al", "Sb", "Al", "Sb", "Al", "Ga", "Sb", "Ga", "Sb", "Ga", "Sb", "Sb", "Al", "Sb", "Al", "Sb", "Al", "Ga", "Sb", "Ga", "Sb", "Ga", "Sb", "Sb", "Al", "Sb", "Al", "Sb", "Al", "Ga", "Sb", "Ga", "Sb", "Ga", "Sb", "Sb", "Al", "Sb", "Al", "Sb", "Al", "Ga", "Sb", "Ga", "Ga", "Sb", "Sb", "Al", "Sb", "Sb", "Al", "Al", "Sr", "Sr", "Sb", "Sr", "Ga", "Sr", "Ga", "Sb", "Sb", "Ga", "Sb", "Sr", "Sr", "Sr", "Sr", "Sb", "Sb", "Sr", "Sr", "Sr", "Sr", "Sr", "Sr"], "cartesian_positions_angstrom": [[1.303, 2.692, -18.634], [-0.324, 5.716, -17.495], [-3.028, 7.546, -17.392], [-3.411, 3.481, -17.312], [-6.114, 5.808, -17.266], [-5.395, 9.34, -15.996], [-1.114, 2.05, -15.316], [-3.203, 5.63, -15.344], [-1.03, 8.988, -14.553], [-3.626, 11.58, -14.561], [-0.477, 5.189, -14.36], [-5.485, 6.722, -14.027], [2.431, 4.725, -12.527], [1.691, 7.995, -12.336], [-2.501, 7.901, -11.899], [-0.402, 6.312, -11.855], [0.628, 1.133, -11.776], [-4.935, 6.9, -11.553], [-2.286, 3.146, -10.016], [0.115, 4.435, -9.925], [-4.405, 4.811, -9.839], [-6.071, 8.915, -9.811], [-4.303, 10.884, -9.789], [-2.145, 9.332, -9.714], [-2.228, 1.61, -7.731], [0.039, 6.088, -7.687], [-2.141, 7.669, -7.622], [-4.332, 6.152, -7.588], [4.279, 6.187, -7.598], [-6.544, 7.639, -7.546], [-4.358, 4.62, -5.448], [-2.179, 9.228, -5.448], [-4.358, 10.772, -5.448], [2.179, 3.076, -5.448], [0.0, 4.62, -5.448], [-2.179, 3.076, -5.448], [-4.358, 6.152, -3.269], [-2.179, 7.684, -3.269], [4.358, 6.152, -3.269], [-6.537, 7.684, -3.269], [0.0, 6.152, -3.269], [2.179, 7.684, -3.269], [-4.358, 4.62, -1.09], [-2.179, 9.228, -1.09], [-4.358, 10.772, -1.09], [2.179, 3.076, -1.09], [0.0, 4.62, -1.09], [-2.179, 3.076, -1.09], [-4.358, 6.152, 1.09], [-2.179, 7.684, 1.09], [4.358, 6.152, 1.09], [-6.537, 7.684, 1.09], [0.0, 6.152, 1.09], [2.179, 7.684, 1.09], [-4.358, 4.62, 3.269], [-2.179, 9.228, 3.269], [-4.358, 10.772, 3.269], [2.179, 3.076, 3.269], [0.0, 4.62, 3.269], [-2.179, 3.076, 3.269], [-4.358, 6.152, 5.448], [-2.179, 7.684, 5.448], [4.358, 6.152, 5.448], [-6.537, 7.684, 5.448], [0.0, 6.152, 5.448], [2.179, 7.684, 5.448], [-0.021, 4.624, 7.57], [-2.222, 3.136, 7.588], [-4.336, 10.756, 7.638], [-6.546, 9.254, 7.573], [-4.413, 4.661, 7.65], [-2.167, 9.16, 7.708], [4.309, 6.2, 9.762], [-2.186, 1.597, 9.735], [0.285, 5.879, 9.883], [-4.357, 6.181, 9.848], [-6.627, 7.816, 9.813], [-2.088, 7.609, 9.992], [1.453, 3.975, 11.349], [-4.697, 10.976, 12.015], [-4.409, 4.562, 12.01], [-2.712, 2.264, 12.266], [-2.512, 9.365, 12.182], [-1.314, 6.074, 12.935], [-6.207, 7.193, 13.078], [-0.172, 3.026, 13.338], [3.179, 6.349, 14.898], [-3.288, 8.739, 14.666], [-4.162, 3.24, 14.99], [0.979, 3.654, 15.739], [-6.699, 5.384, 15.836], [-1.752, 6.948, 16.081], [-5.529, 8.334, 16.115], [-1.835, 2.571, 17.488], [-3.988, 5.485, 17.912], [-3.041, 9.336, 18.025], [-7.493, 7.631, 18.423], [0.47, 5.861, 18.171], [-7.451, 9.983, 20.801], [-6.224, 5.15, 20.435], [-4.82, 11.552, 21.791], [-1.985, 3.148, 20.79], [-4.251, 7.534, 21.651], [-0.106, 6.111, 22.983], [-1.235, 10.047, 23.344], [-7.383, 8.564, 23.704]]}}, {"contact_face": "(110)", "contact_strains_percent": [1.0, 0.9], "area_angstrom2": 53.6, "formula": "Al10Ga11Sb27Sr15", "electron_barrier_eV": 0.12, "hole_barrier_eV": 0.73, "interface_energy_J_per_m2": -1.99, "rough_electron_barriers_at_the_semiconductors_upper_and_lower_faces_from_the_field_in_its_middle_eV": [-0.17, 0.41], "k_mesh": [4, 4, 1], "largest_force_eV_per_angstrom": 0.067, "relaxation_settled": true, "thickest_mixed_layer_angstrom": 4.7, "contact_atoms": 15, "contact_atoms_over_3.6_angstrom_from_the_semiconductors": 2, "structure_from_the_learned_potential": {"lattice_angstrom": [[4.358, 6.152, 0.0], [-4.358, 6.152, 0.0], [-2.239, -3.086, 39.201]], "species": ["Sb", "Sb", "Sr", "Sr", "Sr", "Sr", "Sb", "Sb", "Ga", "Sb", "Sb", "Al", "Al", "Ga", "Sb", "Sb", "Ga", "Sb", "Al", "Sb", "Al", "Ga", "Sb", "Ga", "Sb", "Sb", "Al", "Sb", "Al", "Ga", "Sb", "Ga", "Sb", "Sb", "Al", "Sb", "Al", "Ga", "Sb", "Ga", "Sb", "Al", "Sb", "Sb", "Al", "Sb", "Ga", "Ga", "Sb", "Sr", "Sb", "Sb", "Sr", "Sr", "Sr", "Sr", "Sb", "Sr", "Sr", "Sr", "Sr", "Sr", "Sr"], "cartesian_positions_angstrom": [[0.013, 11.004, -15.324], [0.024, 4.888, -15.046], [-0.016, 1.776, -14.71], [-0.014, 7.969, -14.617], [-2.323, 4.794, -12.741], [2.343, 4.796, -12.733], [2.33, 7.856, -12.034], [-2.339, 7.855, -12.04], [-0.005, 6.768, -11.538], [0.008, 10.836, -9.954], [0.008, 4.679, -9.823], [2.125, 9.236, -9.73], [-2.109, 9.233, -9.733], [0.002, 12.235, -7.686], [-2.214, 7.67, -7.609], [2.219, 7.669, -7.608], [0.001, 6.196, -7.595], [0.0, 10.772, -5.448], [2.179, 3.076, -5.448], [0.0, 4.62, -5.448], [-2.179, 3.076, -5.448], [4.358, 6.152, -3.269], [-2.179, 7.684, -3.269], [0.0, 6.152, -3.269], [2.179, 7.684, -3.269], [0.0, 10.772, -1.09], [2.179, 3.076, -1.09], [0.0, 4.62, -1.09], [-2.179, 3.076, -1.09], [4.358, 6.152, 1.09], [-2.179, 7.684, 1.09], [0.0, 6.152, 1.09], [2.179, 7.684, 1.09], [0.0, 10.772, 3.269], [2.179, 3.076, 3.269], [0.0, 4.62, 3.269], [-2.179, 3.076, 3.269], [4.358, 6.152, 5.448], [-2.179, 7.684, 5.448], [0.0, 6.152, 5.448], [2.179, 7.684, 5.448], [-2.183, 9.244, 7.532], [-0.039, 4.629, 7.66], [0.031, 10.782, 7.664], [2.176, 9.167, 7.677], [-2.182, 7.785, 9.79], [-0.127, 6.283, 9.82], [-4.232, 6.278, 9.835], [2.186, 7.872, 9.987], [2.172, 4.611, 10.409], [-0.22, 5.066, 12.339], [0.18, 11.227, 12.352], [-0.022, 8.145, 12.638], [0.046, 1.994, 12.679], [2.153, 5.211, 14.648], [-2.198, 5.063, 14.882], [-2.117, 8.258, 15.264], [-0.126, 1.94, 17.393], [0.188, 8.071, 17.452], [2.179, 4.892, 19.398], [-2.184, 5.072, 19.533], [-0.142, 1.886, 21.687], [0.061, 8.034, 21.708]]}, "structure_relaxed_in_r2scan": {"lattice_angstrom": [[4.358, 6.152, 0.0], [-4.358, 6.152, 0.0], [-2.206, -3.016, 39.291]], "species": ["Sb", "Sb", "Sr", "Sr", "Sr", "Sr", "Sb", "Sb", "Ga", "Sb", "Sb", "Al", "Al", "Ga", "Sb", "Sb", "Ga", "Sb", "Al", "Sb", "Al", "Ga", "Sb", "Ga", "Sb", "Sb", "Al", "Sb", "Al", "Ga", "Sb", "Ga", "Sb", "Sb", "Al", "Sb", "Al", "Ga", "Sb", "Ga", "Sb", "Al", "Sb", "Sb", "Al", "Sb", "Ga", "Ga", "Sb", "Sr", "Sb", "Sb", "Sr", "Sr", "Sr", "Sr", "Sb", "Sr", "Sr", "Sr", "Sr", "Sr", "Sr"], "cartesian_positions_angstrom": [[0.019, 11.013, -15.344], [0.018, 4.888, -15.103], [-0.007, 1.781, -14.65], [-0.008, 7.971, -14.591], [-2.321, 4.805, -12.78], [2.341, 4.806, -12.778], [2.317, 7.859, -12.004], [-2.319, 7.858, -12.004], [0.002, 6.639, -11.653], [0.004, 10.838, -9.943], [0.003, 4.675, -9.766], [2.124, 9.24, -9.73], [-2.118, 9.239, -9.731], [0.001, 12.231, -7.69], [-2.214, 7.669, -7.599], [2.217, 7.669, -7.599], [0.001, 6.204, -7.589], [0.0, 10.772, -5.448], [2.179, 3.076, -5.448], [0.0, 4.62, -5.448], [-2.179, 3.076, -5.448], [4.358, 6.152, -3.269], [-2.179, 7.684, -3.269], [0.0, 6.152, -3.269], [2.179, 7.684, -3.269], [0.0, 10.772, -1.09], [2.179, 3.076, -1.09], [0.0, 4.62, -1.09], [-2.179, 3.076, -1.09], [4.358, 6.152, 1.09], [-2.179, 7.684, 1.09], [0.0, 6.152, 1.09], [2.179, 7.684, 1.09], [0.0, 10.772, 3.269], [2.179, 3.076, 3.269], [0.0, 4.62, 3.269], [-2.179, 3.076, 3.269], [4.358, 6.152, 5.448], [-2.179, 7.684, 5.448], [0.0, 6.152, 5.448], [2.179, 7.684, 5.448], [-2.178, 9.238, 7.547], [-0.031, 4.633, 7.645], [0.033, 10.785, 7.646], [2.18, 9.165, 7.682], [-2.177, 7.775, 9.787], [-0.137, 6.246, 9.824], [-4.216, 6.243, 9.827], [2.183, 7.832, 9.963], [2.179, 4.592, 10.478], [-0.23, 5.07, 12.33], [0.22, 11.223, 12.337], [0.007, 8.144, 12.674], [0.009, 1.993, 12.676], [2.176, 5.246, 14.685], [-2.178, 5.032, 14.925], [-2.171, 8.26, 15.161], [-0.106, 1.968, 17.379], [0.104, 8.121, 17.394], [2.175, 4.907, 19.441], [-2.185, 5.116, 19.528], [-0.096, 1.905, 21.751], [0.076, 8.058, 21.749]]}}], "notes_on_the_results": {"notes": ["in cells 1 and 2 the two interfaces together are rich in the semiconductor's anions, as the search could choose among a face's endings and add atoms; a real contact with fewer to draw on could have another barrier", "in cell 1 none of the contact's atoms is clear of the semiconductor's, so the Fermi level is the reacted layer's, which needn't be a metal", "at electron barriers under 0.15 eV the Fermi level is inside r²SCAN's own conduction band, whose electrons may hold the barrier up", "in all of its cells the two crystals have mixed, so the interface isn't abrupt: the barrier there is that of the mixed layer found, and not of the contact's own crystal and face, and the interface energy includes the heat of that reaction, as far as this thin cell and short search let it go", "the search could add or remove atoms at the chemical potentials given, as if from a reservoir, and the interface energy includes what that gained; had the two crystals been their only source, with pure elements left over or the alloy's proportions shifted, the same cells would give −2.04 J/m², or less if those elements reacted in turn"]}, "run_times": ["structure search with the learned potential PET-MAD, 2 runs (63 to 106 atoms): 262 to 351 s each on 16 vCPUs (Intel Xeon).", "r²SCAN relaxation in our DFT code, 2 runs (63 to 106 atoms): 88 to 173 s each on 16 vCPUs (AMD EPYC).", "r²SCAN single point in our DFT code (106 atoms): 1,322 s on 16 vCPUs (AMD EPYC).", "r²SCAN single point in our DFT code (63 atoms): 63 s on 16 vCPUs (AMD EPYC)."]}